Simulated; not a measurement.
{"formula": "Cu2FeSnS4", "space_group": "I-42m", "property": "orbital make-up of the electronic states", "method": {"name": "r²SCAN, with Löwdin's projections of the states", "program": "our DFT code", "known_error": "In our tests on 61 crystals, our DFT code and VASP agreed within 0.05 eV on a centre and 1 point on a share nine times in ten, but another choice of orbitals often changes a share by 10 to 60% of itself, and typically moves a centre by 0.1 eV, or by 0.3 for an early metal's d and 0.7 for a metal's p."}, "notes": ["Our DFT code projects the states on free atoms' orbitals, made orthogonal by Löwdin's method, and our own script averages over energy, so counts and shares are approximate.", "A shell's centre is the mean energy of the middle 80% of its filled states, over all its element's atoms, and its marks are the means around their 10% and 90% points. Its count includes its share of the bonds, so a formally empty shell has one too.", "Energies are from the valence-band top, and states are counted down to −12 eV, or −17 for Sn 5s, Sn 5p and S 3p. A shell may have gaps between its marks, so its centre is a mean and needn't be a level. Weight in a distant band can pull a mark far out, and the centre too.", "The shares of the highest filled and the lowest empty state are means over any states that are degenerate with them. Those within 0.3 eV can differ, since a flatter band nearby can outweigh that state.", "The rest of the states lies in shells that aren't named, such as most elements' outer s, or in no orbital, as between the atoms. Most metals' empty p shells aren't projected on, so their neighbours' counts and shares take in part of that weight.", "These states are calculated without spin–orbit coupling, which would split Sn 5p.", "The remaining notes are on the crystal's structure and ground state.", "r²SCAN can choose the wrong magnetic order, or give one to a crystal that really has none."], "caution": "The crystal's structure or ground state is in some doubt; see the notes after the results.", "structure": {"cell": {"a": 5.447, "c": 10.626}, "sites": [["Cu", "4d", 0, 0.5, 0.25], ["Fe", "2a", 0, 0, 0], ["Sn", "2b", 0, 0, 0.5], ["S", "8i", 0.2391, 0.2391, 0.1321]], "relaxed_in": "r²SCAN", "starting_structure": "a measured one from the Crystallography Open Database"}, "values": {"filled_shells": {"Cu 3d": {"electrons_per_atom": 9.7, "centre_eV": -2.09, "lower_mark_eV": -4.2, "upper_mark_eV": -0.9}, "Fe 3d": {"electrons_per_atom": 6.4, "centre_eV": -3.16, "lower_mark_eV": -5.3, "upper_mark_eV": -0.5}, "Sn 5s": {"electrons_per_atom": 1.3, "centre_eV": -8.84, "lower_mark_eV": -14.7, "upper_mark_eV": -3.3}, "Sn 5p": {"electrons_per_atom": 2.0, "centre_eV": null, "lower_mark_eV": null, "upper_mark_eV": -1.9}, "S 3p": {"electrons_per_atom": 4.8, "centre_eV": -4.29, "lower_mark_eV": -6.3, "upper_mark_eV": -1.2}}, "shares_within_0.3_eV_of_the_valence_band_top_percent": {"Fe 3d": 56, "S 3p": 19, "Cu 3d": 16, "Sn 5p": 3, "Sn 5s": 2, "the rest": 4}, "shares_within_0.3_eV_of_the_conduction_band_bottom_percent": {"Fe 3d": 66, "S 3p": 15, "Sn 5s": 6, "Cu 3d": 4, "Sn 5p": 1, "the rest": 8}, "shares_of_the_highest_filled_state_percent": {"Fe 3d": 77, "S 3p": 8, "Cu 3d": 6, "Sn 5p": 3, "the rest": 4}, "shares_of_the_lowest_empty_state_percent": {"Fe 3d": 35, "S 3p": 29, "Sn 5s": 19, "Cu 3d": 7, "the rest": 11}}, "ground_state": {"method": "r²SCAN", "program": "our DFT code", "energy_above_hull_meV_per_atom": 21, "magnetic_order": "antiferromagnetic"}, "notes_on_the_results": {"notes": ["Part of Sn 5p lies far down, among the s bands, which pull its lower mark down to −14.0 eV, and can pull its centre too, which comes out at −6.63 eV, so neither is given as a value.", "The remaining notes are on the crystal's structure and ground state.", "Without a U, the gap in r²SCAN of a compound with moments on an open d shell can be several times too narrow."]}, "run_times": {"this_property": ["Our DFT code, r²SCAN single point with density of states (16 atoms, 100 k-points, 648-point k-mesh for the density of states, spin-polarised): 65 s on 16 vCPUs (AMD EPYC)."]}}